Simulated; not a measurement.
{"formula": "In3GaAs4", "space_group": "P-43m", "property": "core-level binding energy in X-ray photoemission", "of": {"line": "Ga 2p3/2"}, "method": {"name": "HSE06 without the valence electrons' spin–orbit coupling, with a core electron taken out of one atom in a supercell of 32 atoms, and the valence electrons relaxed (ΔSCF)", "program": "dft", "known_error": "In our tests without moments, this calculation in HSE06 put 15 measured lines of elements past Ti too low by 0.4 to 2.8 eV, so only differences between one element's crystals should be set against measurements."}, "notes": ["The hole leaves the supercell charged. The DFT code adds 0.17 eV for its periodic images, with the electrons' permittivity of 13.1 that it gives in r²SCAN.", "Counted from the valence band's top, an energy tells as much of that top as of the atom's charge, and a spectrum that is counted from the Fermi level would lie higher.", "The energies are the calculation's own, with no measured line to set their scale. In the supercell, the DFT code's search for a lower state of the electrons was off. Satellites, vibrations and surfaces are left out."], "caution": "The crystal's structure or ground state is in some doubt; see the notes after the results.", "structure": {"cell": {"a": 5.973}, "sites": [["In", "3c", 0, 0.5, 0.5], ["Ga", "1a", 0, 0, 0], ["As", "4e", 0.2395, 0.2395, 0.2395]], "relaxed_in": "r²SCAN+rVV10", "starting_structure": "an ordered model of a disordered alloy, made by putting other elements into a structure from the Materials Project or the Crystallography Open Database and relaxing it with the learned potential PET-OMat"}, "values": {"binding_energy_from_the_valence_band_top_eV": 1113.77, "counted_from": "the valence band's top"}, "ground_state": {"method": "r²SCAN+rVV10", "program": "dft", "energy_above_hull_meV_per_atom": 15, "magnetic_order": "none"}, "notes_on_the_results": {"notes": ["The same calculation in plain r²SCAN gives 1119.36 eV. Part of that difference is the core's own, and alike in all of the element's crystals.", "The remaining notes are on the crystal's structure and ground state.", "In r²SCAN+rVV10, a gap as narrow as this crystal's is often half the real one, or less."]}, "run_times": {"this_property": ["HSE06 single point (8 atoms, 32 k-points): 10 s on 16 vCPUs (AMD EPYC).", "r²SCAN DFPT permittivity and Born charges with their ground state (8 atoms, 256 k-points, 256-point k-mesh for the density and further k-points of its own for the field's response): 31 s on 16 vCPUs (AMD EPYC).", "pydefect, image-charge correction: 2 s on 4 vCPUs (AMD EPYC).", "HSE06 ΔSCF core-level binding energy from a ground state and a spin-polarised core-hole run (32 atoms, 2×2×2 k-mesh): 7.6 min on 16 vCPUs (AMD EPYC).", "r²SCAN+rVV10 single point (8 atoms, 32 k-points): 6 s on 4 vCPUs (AMD EPYC).", "r²SCAN single point (8 atoms, 32 k-points): 7 s on 4 vCPUs (AMD EPYC).", "r²SCAN ΔSCF core-level binding energy from a ground state and a spin-polarised core-hole run (32 atoms, 2×2×2 k-mesh): 27 s on 16 vCPUs (AMD EPYC).", "Together these used 2.3 vCPU-hours."]}}